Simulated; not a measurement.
{"formula": "EuRe2O8", "space_group": "P-3m1", "property": "orbital make-up of the electronic states", "method": {"name": "r²SCAN+rVV10, with Löwdin's projections of the states", "program": "our DFT code", "known_error": "In our tests on 61 crystals, our DFT code and VASP agreed within 0.05 eV on a centre and 1 point on a share nine times in ten, but another choice of orbitals often changes a share by 10 to 60% of itself, and typically moves a centre by 0.1 eV, or by 0.3 for an early metal's d and 0.7 for a metal's p."}, "notes": ["Our DFT code projects the states on free atoms' orbitals, made orthogonal by Löwdin's method, and our own script averages over energy, so counts and shares are approximate.", "A shell's centre is the mean energy of the middle 80% of its filled states, over all its element's atoms, and its marks are the means around their 10% and 90% points. Its count includes its share of the bonds, so a formally empty shell has one too.", "What a shell has below the lowest energy that is counted, as in the 2s bands of N, O and F, is left out, so its count can be short.", "Energies are from the valence-band top, and states are counted down to −12 eV. A shell may have gaps between its marks, so its centre is a mean and needn't be a level. Weight in a distant band can pull a mark far out, and the centre too.", "The shares of the highest filled and the lowest empty state are means over any states that are degenerate with them. Those within 0.3 eV can differ, since a flatter band nearby can outweigh that state.", "The rest of the states lies in shells that aren't named, such as most elements' outer s, or in no orbital, as between the atoms. Most metals' empty p shells aren't projected on, so their neighbours' counts and shares take in part of that weight.", "The d shell of Eu is wide enough to take in part of the neighbours' states, so its weight in the filled states can be too high.", "These states are calculated without spin–orbit coupling, which would split Eu 4f and Re 5d, and could mix or swap the make-up of the band edges.", "The remaining notes are on the crystal's structure and ground state.", "r²SCAN can make the volume of a compound of divalent Eu 5% too small.", "r²SCAN puts europium's filled 4f states too high, so the real gap may be much wider than r²SCAN's.", "r²SCAN+rVV10 can choose the wrong magnetic order, or give one to a crystal that really has none."], "caution": "The crystal's structure or ground state is in some doubt; see the notes after the results.", "values": {"filled_shells": {"Eu 5d": {"electrons_per_atom": 0.8, "centre_eV": -6.77, "lower_mark_eV": -8.6, "upper_mark_eV": -4.6}, "Eu 4f": {"electrons_per_atom": 6.8, "centre_eV": -0.15, "lower_mark_eV": -0.2, "upper_mark_eV": 0.0}, "Re 5d": {"electrons_per_atom": 3.9, "centre_eV": -8.0, "lower_mark_eV": -8.5, "upper_mark_eV": -7.3}, "O 2p": {"electrons_per_atom": 4.7, "centre_eV": -5.85, "lower_mark_eV": -8.3, "upper_mark_eV": -4.3}}, "shares_within_0.3_eV_of_the_valence_band_top_percent": {"Eu 4f": 95, "Re 5d": 2, "O 2p": 2, "the rest": 1}, "shares_within_0.3_eV_of_the_conduction_band_bottom_percent": {"Re 5d": 45, "O 2p": 31, "Eu 5d": 13, "Eu 4f": 9, "the rest": 3}, "shares_of_the_highest_filled_state_percent": {"Eu 4f": 96, "O 2p": 2, "Re 5d": 1, "the rest": 1}, "shares_of_the_lowest_empty_state_percent": {"Re 5d": 50, "O 2p": 29, "Eu 5d": 19, "the rest": 2}, "other_spins_edge_below_the_valence_band_top_eV": 4.09, "other_spins_edge_above_the_conduction_band_bottom_eV": 0.21, "top_and_bottom_have_opposite_spins": false}, "structure": {"cell": {"a": 6.465, "c": 4.835}, "sites": [["Eu", "1a", 0, 0, 0], ["Re", "2d", "1/3", "2/3", 0.3632], ["O", "2d", "1/3", "2/3", 0.7175], ["O", "6i", 0.1852, 0.8148, 0.2552]], "relaxed_in": "r²SCAN+rVV10", "starting_structure": "a calculated one from the Alexandria database"}, "ground_state": {"method": "r²SCAN+rVV10", "program": "our DFT code", "energy_above_hull_meV_per_atom": 2, "magnetic_order": "ferromagnetic", "kind_of_order_is_decided_in_this_method": false}, "notes_on_the_results": {"notes": ["The remaining notes are on the crystal's structure and ground state.", "The crystal's relaxation moved far from the starting structure.", "The magnetic order is undecided, since the lowest states are too close to rank with confidence."]}, "run_times": {"this_property": ["Our DFT code, r²SCAN+rVV10 single point with density of states (11 atoms, 392 k-points, 1,200-point k-mesh for the density of states, spin-polarised): 40 s on 16 vCPUs (Intel Xeon)."]}}